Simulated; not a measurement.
{"formula": "BaAgSb", "space_group": "P6_3/mmc", "property": "relaxed structure and formation energy", "method": {"name": "r²SCAN+rVV10", "program": "dft", "known_error": "On compounds with a large volume per atom in our tests, it missed measured formation enthalpies by 0.06 eV per atom and volumes by 1.7% on average."}, "notes": ["A learned potential took the relaxation's first steps, and DFT finished it. No distortion of lower symmetry was looked for, except any that an order of spins or orbitals brings, so the crystal may be unstable against one.", "The values with spin–orbit coupling rest on a further run, with no atom moved. All the others leave it out.", "The hull is built from a list of measured and predicted phases of these elements, in the same method. Most of those were relaxed by a learned potential and then loosely by DFT, which in a few left the potential's cell as it was.", "In our tests the cohesive energies of 22 transition metals missed by 0.4 eV per atom on average, and a compound carries its elements' errors in proportion.", "The formation energy is relative to bcc Ba, fcc Ag and rhombohedral Sb.", "Our list of phases has no other structure of this formula, so none was compared.", "The relaxed crystal is itself among the listed phases, one from the Materials Project.", "With spin–orbit coupling a gap in r²SCAN+rVV10 is usually too narrow, so it needn't be nearer the real one than the gap without."], "caution": "Some of these results are doubtful; see the notes after them.", "structure": {"cell": {"a": 4.842, "c": 9.206}, "sites": [["Ba", "2a", 0, 0, 0], ["Ag", "2c", "1/3", "2/3", 0.25], ["Sb", "2d", "1/3", "2/3", 0.75]], "relaxed_in": "r²SCAN+rVV10", "before_relaxation": {"source": "a calculated one from the Materials Project", "space_group": "P6_3/mmc", "cell": {"a": 4.868, "c": 9.382}, "sites": [["Ba", "2a", 0, 0, 0], ["Ag", "2c", "1/3", "2/3", 0.25], ["Sb", "2d", "1/3", "2/3", 0.75]]}}, "values": {"formation_energy_eV_per_atom": -0.925, "energy_above_hull_meV_per_atom": 0, "cohesive_energy_eV_per_atom": 3.66, "band_gap_eV": 0.26, "gap_is_direct": false, "least_direct_gap_eV": 0.78, "density_g_per_cm3": 6.52, "volume_Å3_per_atom": 31.16, "magnetic_order": "none", "formation_energy_with_spin_orbit_eV_per_atom": -0.926, "band_gap_with_spin_orbit_eV": 0.1, "least_direct_gap_with_spin_orbit_eV": 0.63, "dimensions_of_bonding": 3, "is_polar": false, "nearest_neighbours_Å": {"Ag–Sb": 2.8, "Ba–Ag": 3.62}, "neighbours": {"Ba": "6 Ag at 3.62 Å and 6 Sb at 3.62 Å", "Ag": "3 Sb at 2.80 Å and 6 Ba at 3.62 Å", "Sb": "3 Ag at 2.80 Å and 6 Ba at 3.62 Å"}, "lowest_mixture_of_other_formulas": [{"formula": "Ba5Sb4", "space_group": "Cmce", "share_of_atoms": 0.5, "formation_energy_eV_per_atom": -1.316, "structure_is_from": "the Materials Project"}, {"formula": "BaAg2Sb2", "space_group": "P4/nmm", "share_of_atoms": 0.278, "formation_energy_eV_per_atom": -0.577, "structure_is_by_analogy": true}, {"formula": "Ag", "share_of_atoms": 0.222}], "energy_above_that_mixture_meV_per_atom": -107}, "measured": ["Measured: volume 30.99 Å³/atom (diffraction)."], "notes_on_the_results": {"notes": ["With a gap as narrow as this crystal's, r²SCAN+rVV10 can put the wrong valley lowest, as it does in Ge.", "No moments survive from a start with parallel spins.", "The band gap is indirect, from Γ to M. The least direct gap lies at Γ.", "In r²SCAN+rVV10, a gap as narrow as this crystal's is often half the real one, or less."]}, "run_times": {"relaxation_and_ground_state": ["r²SCAN+rVV10 single point, 5 runs (6 atoms): from 2 s (75 k-points, light settings) to 19 s (75 k-points, spin-polarised) on 4 vCPUs, summing to 45 s.", "r²SCAN+rVV10 relaxation (6 atoms, 144 k-points, 4 steps): 22 s on 4 vCPUs (AMD EPYC).", "r²SCAN+rVV10 single point with band energies, 3 runs (6 atoms, 196 k-points): from 9 s (bands at 84 k-points) to 12 s (bands at 10 k-points) on 4 vCPUs, summing to 33 s.", "r²SCAN+rVV10+SOC single point with band energies (6 atoms, 75 k-points, bands at 10 k-points): 40 s on 4 vCPUs (AMD EPYC).", "r²SCAN+rVV10+SOC single point with band energies (6 atoms, 75 k-points, with a search for the band edges): 75 s on 16 vCPUs (AMD EPYC).", "Together these used 29 vCPU-minutes."]}}